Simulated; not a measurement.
{"formula": "Mn2Pd4AlSn", "space_group": "R-3m", "property": "Bader charges", "method": {"name": "r²SCAN, with Bader's analysis of the density", "program": "our DFT code", "known_error": "In our tests on over 100 crystals, our DFT code's and VASP's mean charges of an element differed by 0.01 e in the median, and by about 0.3 e at most, in perchlorates, where our DFT code's match a calculation with all the electrons."}, "notes": ["Sites are numbered by element in the order of the structure's list, and are given only where an element's atoms differ by 0.05 e or more.", "A Bader charge is not an oxidation state: in a salt it's usually smaller, and in an alloy it also counts how the atoms share the space.", "Our own script averages the atoms' charges, and gives any maximum of the density on a bond between two like atoms of a non-metal or metalloid to those atoms.", "Electrons between the atoms, as in an electride, count as an atom's unless the density has a maximum there.", "The values leave out spin–orbit coupling.", "The remaining notes are on the crystal's structure and ground state.", "r²SCAN can give a metal moments that are too large, or that the real one lacks, and can choose the wrong order."], "structure": {"cell": {"a": 4.424, "c": 21.864}, "sites": [["Mn", "6c", 0, 0, 0.2507], ["Pd", "6c", 0, 0, 0.1184], ["Pd", "6c", 0, 0, 0.3711], ["Al", "3a", 0, 0, 0], ["Sn", "3b", 0, 0, 0.5]], "relaxed_in": "r²SCAN", "starting_structure": "a calculated one, made by putting other elements into a structure from the Materials Project or the Crystallography Open Database and relaxing it with the learned potential PET-OMat"}, "values": {"mean_charges_e": {"Mn": 0.88, "Pd": -0.98, "Al": 1.69, "Sn": 0.45}, "charges_of_unlike_sites_e": {"Pd1": -0.92, "Pd2": -1.04}, "mean_basin_volumes_Å3": {"Mn": 11.2, "Pd": 19.1, "Al": 7.4, "Sn": 17.3}}, "ground_state": {"method": "r²SCAN", "program": "our DFT code", "energy_above_hull_meV_per_atom": 9, "magnetic_order": "ferromagnetic"}, "run_times": {"this_property": ["Our DFT code, r²SCAN single point with Bader charges (8 atoms, 864 k-points, spin-polarised): 19 s on 16 vCPUs (AMD EPYC)."]}}